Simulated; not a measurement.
{"formula": "ScP2O7", "space_group": "P2_1", "property": "refractive index and optical absorption", "method": {"name": "r²SCAN by independent particles, moved to HSE06's gap, without excitons, local fields, phonons or spin–orbit coupling", "program": "dft", "known_error": "We have no test on magnets, and in our tests on 54 other crystals with direct gaps over 1.2 eV, it missed the refractive index measured below the gap by 3% on average."}, "notes": ["The onsets share the error of HSE06's gap. We have no test on such magnets, and in our tests on 44 magnetic insulators of 3d metals HSE06 missed the measured gap by 0.7 eV on average.", "The remaining notes are on the crystal's structure and ground state.", "By the formula's charges, its anions' p bands have holes, which r²SCAN tends to spread too far. A real crystal would probably trap those, on single anions or between two, and so have a wider gap.", "r²SCAN can choose the wrong magnetic order, or give one to a crystal that really has none."], "caution": "Some of these results are doubtful; see the notes after them.", "values": {"refractive_index_at_long_wavelengths": 2.92, "electronic_permittivity": 8.86, "refractive_index_at_589_nm": 1.39, "refractive_index_at_589_nm_by_polarisation": {"at 8° from a": 1.5, "along b": 1.28, "nearly perpendicular to the ab plane": 1.39}, "birefringence_at_long_wavelengths": 1.409, "birefringence_at_589_nm": 0.218, "abbe_number": null, "onset_of_direct_absorption_at_1_per_μm_eV": 0.54, "onset_above_band_gap_eV": 0.18, "onset_of_direct_absorption_at_10_per_μm_eV": 0.62, "direct_absorption_at_589_nm_per_μm": 17, "efficiency_of_an_ideal_solar_cell_0.5_μm_thick_by_direct_absorption_percent": 7.2}, "structure": {"cell": {"a": 5.149, "b": 8.456, "c": 7.112, "beta": 105.42}, "sites": [["Sc", "2a", 0.2062, 0, 0.2306], ["P", "2a", 0.2616, 0.2607, 0.6166], ["P", "2a", 0.3839, 0.6837, 0.0069], ["O", "2a", 0.0312, 0.3274, 0.6885], ["O", "2a", 0.1538, 0.5654, 0.9674], ["O", "2a", 0.1629, 0.1608, 0.4375], ["O", "2a", 0.2809, 0.8502, 0.0133], ["O", "2a", 0.4289, 0.1419, 0.7806], ["O", "2a", 0.4498, 0.1623, 0.1374], ["O", "2a", 0.4488, 0.3937, 0.5932]], "relaxed_in": "r²SCAN", "starting_structure": "a calculated one from the Alexandria database"}, "ground_state": {"method": "r²SCAN", "program": "dft", "energy_above_hull_meV_per_atom": 125, "magnetic_order": "ferromagnetic", "kind_of_order_is_decided_in_this_method": false}, "notes_on_the_results": {"notes": ["Every transition is moved up by 0.29 eV, which makes the least direct gap 0.54 eV, as in HSE06. The band gap in HSE06 is 0.36 eV, and without phonons nothing is absorbed between the two.", "The transition across r²SCAN's least direct gap, at Γ, is weak: its Kane energy 2|p|²/m is 0.03 eV, as a mean over polarisations. No transition at that point up to 3.0 eV higher has a mean Kane energy of 1 eV. But absorption is strong just above that gap, so the transition across the least direct gap doesn't describe the edge.", "The polarisations' onsets lie close together: their spread, from where one reaches 1 per μm to where all do, is 0.06 eV.", "Up to 8 eV, the mean ε₂, smoothed by 0.1 eV, has 5 peaks, of which the lowest in energy and the most prominent are 17 at 0.7 eV, 1.7 at 1.5 eV, 2.5 at 2.1 eV and 1.8 at 7.0 eV.", "Light of 589 nm lies above the direct gap, so the index there is the real part of a complex one, which we haven't tested and which can change fast with the wavelength. The mean index doesn't rise from 656 nm to 486, where it is 1.64 and 1.02, so it has no Abbe number.", "The mean indices, the absorption, its onsets and the efficiency are from n and k averaged over the three principal polarisations, whose permittivities are the eigenvalues of the complex tensor. The electronic permittivity is the mean of those eigenvalues in the static limit, and so needn't be the mean index squared. At 589 nm the three polarisations have indices of 1.28, 1.36 and 1.53, and coefficients 4πk/λ of 12, 2.9 and 37 per μm. The principal polarisations aren't all linear here, so their indices differ from those of linear ones, which give the birefringence. Where the polarisations differ much, a real film or powder can be far from their mean, depending on its grains' size and orientation. Strong transitions at lower photon energies push at least one polarisation's ε₁ near or below zero there. Local fields and those transitions' lifetimes would move and weaken that resonance, so the values at this wavelength are only rough.", "Sunlight (AM1.5G) offers 67.4 mA/cm² above the band gap of 0.36 eV, of which a film 500 nm thick on a mirror, with no reflection at its front, absorbs 63.3 by direct transitions. With only the radiative loss of a perfect absorber with that gap, a film's efficiency would be 7.2%. That is as uncertain as the absorption near the edge.", "The shift exceeds the gap that it corrects, so the strength of the absorption near the edge is uncertain. Where that absorption is strong, the index is uncertain too, even at long wavelengths. In a magnet one shift for all transitions is crude, and those within an ion's own shell, which colour many such crystals, are missing. Local fields, which are strong in a molecule or a molecular ion, would lower the index most along its bonds, and can halve the birefringence.", "The remaining notes are on the crystal's structure and ground state.", "The magnetic order is undecided, since the lowest states are too close to rank with confidence."]}, "run_times": {"this_property": ["HSE06 single point with band energies, 2 runs (20 atoms, 24 k-points, spin-polarised): 44 s (bands at 5 k-points) and 48 s (bands at 4 k-points) on 16 vCPUs (AMD EPYC).", "r²SCAN single point with independent-particle optics (20 atoms, 120 k-points, 60-point k-mesh for the optics, 137 bands, k·p interpolation between the k-points, spin-polarised): 61 s on 16 vCPUs (AMD EPYC).", "r²SCAN single point with independent-particle optics (20 atoms, 120 k-points, 1 k-point for the optics, 34 empty bands, spin-polarised): 53 s on 16 vCPUs (AMD EPYC).", "Together these used 55 vCPU-minutes."]}}